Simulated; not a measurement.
{"formula": "CeOs2Si2", "space_group": "I4/mmm", "property": "orbital make-up of the electronic states", "method": {"name": "r²SCAN, with Löwdin's projections of the states", "program": "our DFT code", "known_error": "In our tests on 61 crystals, our DFT code and VASP agreed within 0.05 eV on a centre and 1 point on a share nine times in ten, but another choice of orbitals often changes a share by 10 to 60% of itself, and typically moves a centre by 0.1 eV, or by 0.3 for an early metal's d and 0.7 for a metal's p."}, "notes": ["Our DFT code projects the states on free atoms' orbitals, made orthogonal by Löwdin's method, and our own script averages over energy, so counts and shares are approximate.", "A shell's centre is the mean energy of the middle 80% of its filled states, over all its element's atoms, and its marks are the means around their 10% and 90% points. Its count includes its share of the bonds, so a formally empty shell has one too.", "Energies are from the Fermi level, and states are counted down to −12 eV, or −17 for Ce 5d and Si 3p. A shell may have gaps between its marks, so its centre is a mean and needn't be a level. Weight in a distant band can pull a mark far out, and the centre too.", "Densities of states are of both spins, and are converged to about 5%, except beside narrow peaks and in dips. Those at the Fermi level are averaged over about 0.1 eV, so beside a steep edge they take in its tail.", "The rest of the states lies in shells that aren't named, such as most elements' outer s, or in no orbital, as between the atoms. Most metals' empty p shells aren't projected on, so their neighbours' counts and shares take in part of that weight.", "The d shell of Ce is wide enough to take in part of the neighbours' states, so its weight in the filled states and at the Fermi level can be too high.", "These states are calculated without spin–orbit coupling, which would split Ce 4f and Os 5d.", "The remaining notes are on the crystal's structure and ground state.", "r²SCAN leaves the 4f electron of trivalent Ce at the Fermi level, which can make an insulator a metal. A partly filled 4f shell has several states in r²SCAN, and a calculation can end in one that is up to 0.1 eV per atom above the lowest.", "r²SCAN can give a metal moments that are too large, or that the real one lacks, and can choose the wrong order."], "structure": {"cell": {"a": 4.204, "c": 9.755}, "sites": [["Ce", "2a", 0, 0, 0], ["Os", "4d", 0, 0.5, 0.25], ["Si", "4e", 0, 0, 0.367]], "relaxed_in": "r²SCAN", "starting_structure": "a calculated one from the Materials Project"}, "values": {"filled_shells": {"Ce 5d": {"electrons_per_atom": 2.3, "centre_eV": -2.84, "lower_mark_eV": -7.8, "upper_mark_eV": -0.3}, "Ce 4f": {"electrons_per_atom": 1.1, "centre_eV": -0.53, "lower_mark_eV": -2.6, "upper_mark_eV": -0.1}, "Os 5d": {"electrons_per_atom": 7.2, "centre_eV": -2.67, "lower_mark_eV": -5.5, "upper_mark_eV": -0.8}, "Si 3p": {"electrons_per_atom": 2.7, "centre_eV": -3.8, "lower_mark_eV": -6.3, "upper_mark_eV": -1.3}}, "states_at_the_fermi_level_per_eV_per_atom": 0.82, "mean_states_per_eV_per_atom_in_ranges_from_the_fermi_level": {"−1.5 to 0 eV": 0.85, "−0.3 to 0 eV": 0.98, "0 to 0.3 eV": 0.55, "0 to 1.5 eV": 1.63}, "shares_at_the_fermi_level_percent": {"Ce 4f": 40, "Os 5d": 28, "Ce 5d": 13, "Si 3p": 9, "the rest": 10}, "states_at_the_fermi_level_per_eV_per_atom_of_its_element": {"Ce 5d": 0.52, "Ce 4f": 1.67, "Os 5d": 0.57, "Si 3p": 0.19}}, "ground_state": {"method": "r²SCAN", "program": "our DFT code", "energy_above_hull_meV_per_atom": 0, "magnetic_order": "ferromagnetic"}, "notes_on_the_results": {"notes": ["Within 1.5 eV of the Fermi level the density of states, per eV and atom and averaged over about 0.1 eV, is highest (5.11) at +1.40 eV. Within 1.5 eV of the Fermi level it is lowest (0.40) at +0.25 eV."]}, "run_times": {"this_property": ["Our DFT code, r²SCAN single point with density of states (5 atoms, 9×9×9 k-mesh, 17×17×17 k-mesh for the density of states, spin-polarised): 33 s on 16 vCPUs (AMD EPYC)."]}}